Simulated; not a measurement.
{"formula": "Sc2Pt9Ga", "space_group": "P4/mmm", "property": "plasma frequency and Fermi velocity", "method": {"name": "r²SCAN", "program": "The DFT code and BoltzTraP2 26.3.1", "known_error": "In our tests on 28 metals, its plasma frequencies missed the measured ones by 13% in the median and were mostly too high, most of all in the magnets Fe and FeSn, at 1.7 and 2.6 times the measured."}, "notes": ["BoltzTraP2 interpolated the bands from 702 irreducible k-points. The sums over the Fermi surface are at 300 K, without spin–orbit coupling. The plasma frequency is Drude's, unscreened. All electrons are taken to have one mean free path λ, which isn't calculated. Correlations that make electrons heavier are left out."], "structure": {"cell": {"a": 3.96, "c": 11.839}, "sites": [["Sc", "2g", 0, 0, 0.3308], ["Pt", "1c", 0.5, 0.5, 0], ["Pt", "2e", 0, 0.5, 0.5], ["Pt", "2h", 0.5, 0.5, 0.3305], ["Pt", "4i", 0, 0.5, 0.1624], ["Ga", "1a", 0, 0, 0]], "relaxed_in": "r²SCAN", "starting_structure": "a calculated one from the Alexandria database"}, "values": {"plasma_frequency_eV": 4.06, "rms_fermi_velocity_1e5_m_per_s": 3.8, "resistivity_times_mean_free_path_1e-16_ohm_m2": 12.5, "lowest_plasma_frequency_eV": 3.73, "highest_plasma_frequency_eV": 4.22, "resistivity_times_mean_free_path_along_best_axis_1e-16_ohm_m2": 11.4, "resistivity_times_mean_free_path_along_worst_axis_1e-16_ohm_m2": 15.2}, "ground_state": {"method": "r²SCAN", "program": "dft", "energy_above_hull_meV_per_atom": 2, "magnetic_order": "none"}, "notes_on_the_results": {"notes": ["The plasma frequency is 4.22 eV in the ab plane and 3.73 along c, with a root mean square of 4.06. On their own k-mesh, these sums have 0.68 states per eV and atom at the Fermi level.", "The resistivity times λ is 11.4 × 10⁻¹⁶ Ω m² in the ab plane and 15.2 along c, with a harmonic mean of 12.5."]}, "run_times": {"this_property": ["r²SCAN single point with band energies (12 atoms, 256 k-points, bands at 56 k-points): 24 s on 4 vCPUs (AMD EPYC).", "r²SCAN single point with band energies, 6 runs (12 atoms, 256 k-points): from 11 s (bands at 126 k-points) to 28 s (bands at 702 k-points) on 16 vCPUs (AMD EPYC), summing to 2.0 min.", "BoltzTraP2, band interpolation and Boltzmann transport, 4 runs (12 atoms, 11 bands): from 4 s (56 irreducible k-points) to 10 s (702 irreducible k-points) on 4 vCPUs (AMD EPYC), summing to 25 s.", "Together these used 36 vCPU-minutes."]}}